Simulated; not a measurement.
{"formula": "MnFe3Co4", "space_group": "P4/mmm", "property": "relaxed structure and formation energy", "method": {"name": "r²SCAN", "program": "dft", "known_error": "On magnetic metals in our tests, it missed measured formation enthalpies by 0.08 eV per atom and volumes by 2% on average. Its competing phases and elements may have used one too. Put on one zero, their energies agreed within 0.13 meV per atom in nine of ten, but about one magnetic run in fifty ended in another state."}, "notes": ["A learned potential took the relaxation's first steps, and DFT finished it. No distortion of lower symmetry was looked for, except any that an order of spins or orbitals brings, so the crystal may be unstable against one.", "The hull is built from a list of measured and predicted phases of these elements, in the same method. Most of those were relaxed by a learned potential and then loosely by DFT, which in a few left the potential's cell as it was.", "In our tests the cohesive energies of 22 transition metals missed by 0.4 eV per atom on average, and a compound carries its elements' errors in proportion.", "The states at the Fermi level are averaged over about 0.1 eV.", "A label such as Fe1 counts that element's sites, in the structure's order.", "The formation energy is relative to antiferromagnetic δ-Mn (lower in r²SCAN than its usual form), ferromagnetic bcc Fe and ferromagnetic fcc Co (lower in r²SCAN than its usual form).", "Our list of phases has no other structure of this formula, so none was compared.", "r²SCAN puts the magnetic metals Cr, Fe and Co too low in energy beside many of their compounds, so one that has been made can seem unstable, most of all where that element is among its competing phases. In our tests, the formation energies of CoSb, Co₂P, Zr₂Co, HfCo₂, FeGe, FeSi and Cr₃Si lay about 0.1 to 0.2 eV per atom above measured ones, but those of Pt's alloys with Cr or Fe (CrPt₃, FePt, FePt₃ and Fe₃Pt) lay about as far below.", "r²SCAN can give a metal moments that are too large, or that the real one lacks, and can choose the wrong order."], "values": {"formation_energy_eV_per_atom": -0.233, "energy_above_hull_meV_per_atom": 0, "cohesive_energy_eV_per_atom": 4.75, "band_gap_eV": 0.0, "states_at_fermi_level_per_eV_per_atom": 0.17, "unenhanced_sommerfeld_coefficient_mJ_per_K2_per_mol_of_atoms": 0.4, "density_g_per_cm3": 8.27, "volume_Å3_per_atom": 11.5, "magnetic_order": "ferromagnetic", "kind_of_order_is_decided_in_this_method": true, "net_moment_μB_per_formula_unit": 18.92, "dimensions_of_bonding": 3, "is_polar": false, "nearest_neighbours_Å": {"Fe–Co": 2.45, "Mn–Co": 2.48}, "neighbours": {"Mn": "8 Co at 2.48 Å and 6 Fe at 2.84 Å", "Fe1": "8 Co at 2.45 Å, 4 Fe at 2.84 Å and 2 Mn at 2.84 Å", "Fe2": "8 Co at 2.48 Å, 4 Mn at 2.84 Å and 2 Fe at 2.84 Å", "Fe3": "8 Co at 2.45 Å and 6 Fe at 2.84 Å", "Co": "6 Fe (4 at 2.45 and 2 at 2.48 Å), 2 Mn at 2.48 Å and 6 Co (1 at 2.79, 4 at 2.84 and 1 at 2.90 Å)"}, "lowest_mixture_of_other_formulas": [{"formula": "MnFe2Co3", "space_group": "P4/mmm", "share_of_atoms": 0.5, "formation_energy_eV_per_atom": -0.226, "structure_is_from": "Alexandria"}, {"formula": "MnFe5Co6", "space_group": "Immm", "share_of_atoms": 0.5, "formation_energy_eV_per_atom": -0.233, "structure_is_from": "Alexandria"}], "energy_above_that_mixture_meV_per_atom": -3}, "structure": {"cell": {"a": 4.022, "c": 5.69}, "sites": [["Mn", "1a", 0, 0, 0], ["Fe", "1b", 0, 0, 0.5], ["Fe", "1c", 0.5, 0.5, 0], ["Fe", "1d", 0.5, 0.5, 0.5], ["Co", "4i", 0, 0.5, 0.2547]], "relaxed_in": "r²SCAN", "before_relaxation": {"source": "a calculated one from the Alexandria database", "space_group": "P4/mmm", "cell": {"a": 4.033, "c": 5.709}, "sites": [["Mn", "1a", 0, 0, 0], ["Fe", "1b", 0, 0, 0.5], ["Fe", "1c", 0.5, 0.5, 0], ["Fe", "1d", 0.5, 0.5, 0.5], ["Co", "4i", 0, 0.5, 0.2533]]}}, "notes_on_the_results": {"notes": ["The relaxed crystal is itself among the listed phases, one from Alexandria."]}, "run_times": {"relaxation_and_ground_state": ["The learned potential PET-OMat, first guess at the structure, which DFT may not use (8 atoms): 9 s on 4 vCPUs (AMD EPYC).", "r²SCAN single point, 17 runs (8 atoms, spin-polarised): from 11 s (96 k-points) to 34 s (864 k-points) on 4 vCPUs (AMD EPYC), summing to 5.8 min.", "r²SCAN single point, 11 runs (16 atoms, spin-polarised, light settings): from 12 s (250 k-points) to 20 s (245 k-points) on 16 vCPUs (AMD EPYC), summing to 3.0 min.", "r²SCAN relaxation, 4 runs (spin-polarised): from 13 s (8 atoms, 392 k-points, 7 steps) to 40 s (16 atoms, 200 k-points, 6 steps) on 16 vCPUs (AMD EPYC), summing to 84 s.", "r²SCAN single point, 2 runs (8 atoms, 490 k-points, spin-polarised, light settings): 37 s to 4.4 min each on 4 vCPUs (AMD EPYC).", "r²SCAN single point, 3 runs (8 atoms, 490 k-points, spin-polarised, light settings): 78 s to 1.9 min each on 16 vCPUs (AMD EPYC), summing to 4.5 min.", "r²SCAN single point with band energies (8 atoms, 864 k-points, bands at 205 k-points, spin-polarised): 19 s on 16 vCPUs (AMD EPYC).", "Together these used 3.2 vCPU-hours."]}}